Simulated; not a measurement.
{"formula": "NbSe2", "space_group": "P-6m2", "property": "band gap", "method": {"name": "HSE06, without phonons or spin–orbit coupling", "program": "dft", "known_error": "In our tests HSE06 left no gap in two magnets that are measured to have one of about 1 eV or more."}, "notes": ["The calculation keeps the crystal's symmetry, so it could miss a gap that needs orbitals or charges to order, or atoms to pair.", "Spin–orbit coupling, which is left out, can open a gap in a partly filled 4d or 5d shell.", "An atomic sphere holds only a third to three quarters of a 4d or 5d ion's spin.", "The remaining notes are on the crystal's structure and ground state.", "A crystal with this formula and space group has been made, but this one began from another, predicted structure, and needn't have the same arrangement of atoms.", "r²SCAN+rVV10 can give a metal moments that are too large, or that the real one lacks, and can choose the wrong order."], "caution": "The crystal's structure or ground state is in some doubt; see the notes after the results.", "values": {"band_gap_eV": 0.0, "sizes_of_the_largest_moments_within_atomic_spheres_μB": {"Nb": 0.62}}, "measured": ["Measured on NbSe2 (P63/mmc): band gap 0 eV (a metal, no gap).", "Measured on NbSe2 (trigonal prismatic polymorph): band gap 0 eV (a metal, no gap).", "Measured on NbSe2 (2H, P63/mmc): band gap 0 eV (a metal, no gap)."], "structure": {"cell": {"a": 3.47, "c": 7.037}, "sites": [["Nb", "1a", 0, 0, 0], ["Se", "2h", "1/3", "2/3", 0.2373]], "relaxed_in": "r²SCAN+rVV10", "starting_structure": "a calculated one from the Alexandria database"}, "ground_state": {"method": "r²SCAN+rVV10", "program": "dft", "energy_above_hull_meV_per_atom": 30, "band_gap_eV": 0.0, "magnetic_order": "ferromagnetic", "kind_of_order_is_decided_in_this_method": false}, "notes_on_the_results": {"notes": ["The valence and conduction bands overlap, by at least 0.14 eV.", "It isn't counted as a half-metal in HSE06: the minority spin has a gap of 0.84 eV, but the Fermi level lies at or beyond its upper edge.", "The remaining notes are on the crystal's structure and ground state.", "The crystal lies 30 meV per atom above another structure of this formula, a measured one (COD 1539310) in space group P6_3/mmc.", "The magnetic order is undecided, since the lowest states are too close to rank with confidence."]}, "run_times": {"this_property": ["HSE06 single point with band energies (3 atoms, 256 k-points, bands at 2 k-points, spin-polarised): 28 s on 16 vCPUs (AMD EPYC).", "PBEsol+U single point (3 atoms, 50 k-points, spin-polarised): 4 s on 4 vCPUs (AMD EPYC).", "HSE06 single point (3 atoms, 256 k-points, spin-polarised): 17 s on 16 vCPUs (AMD EPYC).", "Together these used 12 vCPU-minutes."]}}